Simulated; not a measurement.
{"formula": "Hg2TeSe", "space_group": "R3m", "property": "band gap", "method": {"name": "HSE06, without phonons or spin–orbit coupling, but for the values that name the coupling", "program": "dft", "known_error": "In our tests HSE06 closed several narrow gaps, of up to 0.3 eV, and an optical one of 0.75 eV. A zero can also be false where the real crystal has a lower symmetry."}, "notes": ["The calculation keeps the crystal's symmetry, so it could miss a gap that needs orbitals or charges to order, or atoms to pair."], "caution": "The crystal's structure or ground state is in some doubt; see the notes after the results.", "values": {"band_gap_eV": 0.0, "band_gap_with_spin_orbit_eV": 0.0}, "structure": {"cell": {"a": 4.484, "c": 21.947}, "sites": [["Hg", "3a", 0, 0, 0], ["Hg", "3a", 0, 0, 0.4906], ["Te", "3a", 0, 0, 0.6192], ["Se", "3a", 0, 0, 0.1208]], "relaxed_in": "r²SCAN+rVV10", "starting_structure": "a calculated one from the Materials Project"}, "ground_state": {"method": "r²SCAN+rVV10", "program": "dft", "energy_above_hull_meV_per_atom": 28, "band_gap_eV": 0.0, "band_gap_with_spin_orbit_eV": 0.0, "magnetic_order": "none"}, "notes_on_the_results": {"notes": ["The bands touch, cross or nearly do, so any gap is under 0.05 eV.", "The band edges aren't followed once the gap has closed, so how far the bands overlap or have crossed is unknown.", "When HSE06 is made self-consistent with spin–orbit coupling, any gap is still under 0.05 eV.", "The remaining notes are on the crystal's structure and ground state.", "Another structure of this formula, one from Alexandria in space group I-42d, lies 11 meV per atom below the crystal.", "The ground state's bands, in r²SCAN+rVV10, touch or overlap only slightly, and that functional can close a real gap."]}, "run_times": {"this_property": ["HSE06 single point with band energies (4 atoms, 108 k-points, bands at 2 k-points): 36 s on 16 vCPUs (AMD EPYC).", "HSE06+SOC single point with band energies (4 atoms, 108 k-points, bands at 1 k-point): 3.0 min on 16 vCPUs (AMD EPYC).", "Together these used 58 vCPU-minutes."]}}